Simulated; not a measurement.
{"formula": "Y2FeRh2Ir2B4", "space_group": "Fmmm", "property": "magnetic ground state among collinear orders", "method": {"name": "r²SCAN", "program": "dft", "known_error": "On metals of V to Ni other than oxides and halides in our tests, it told rightly whether a magnet has a net moment or is an antiferromagnet in 82 of 96, made strong magnets' net moments 14% too large on average, and gave moments to 13 of 22 that have no magnetic order. Its competing phases and elements may have used any of our builds. Put on one zero, their energies agreed within 0.13 meV per atom in nine of ten, but about one magnetic run in fifty ended in another state."}, "notes": ["The values leave out spin–orbit coupling.", "r²SCAN puts the magnetic metals Cr, Fe and Co too low in energy beside many of their compounds, so one that has been made can seem unstable, most of all where that element is among its competing phases."], "structure": {"cell": {"a": 5.402, "b": 9.416, "c": 11.299}, "sites": [["Y", "8i", 0, 0, 0.362], ["Fe", "4a", 0, 0, 0], ["Rh", "8e", 0.25, 0.25, 0], ["Ir", "8f", 0.25, 0.25, 0.25], ["B", "16m", 0, 0.1467, 0.1305]], "relaxed_in": "r²SCAN", "starting_structure": "a calculated one from the Open Quantum Materials Database"}, "values": {"magnetic_order": "none", "kind_of_order_is_decided_in_this_method": true, "net_moment_μB_per_formula_unit": 0.0}, "ground_state": {"method": "r²SCAN", "program": "dft", "energy_above_hull_meV_per_atom": 46}, "notes_on_the_results": {"notes": ["No lower state came from starting with parallel or opposed spins."]}}